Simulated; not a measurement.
{"formula": "RbTlWS4", "space_group": "P2_1/m", "property": "refractive index and optical absorption", "method": {"name": "r²SCAN+rVV10 by independent particles, moved to HSE06's gap, without excitons, local fields, phonons or spin–orbit coupling", "program": "dft", "known_error": "In our tests on 54 crystals with direct gaps over 1.2 eV, it missed the refractive index measured below the gap by 3% on average, while Abbe numbers were about a quarter too high, and absorption near the edge was often only half the measured."}, "notes": ["If p, d or f levels of Tl and W form a band edge, spin–orbit coupling mixes them, which can brighten a weak or forbidden transition, though not one that parity forbids.", "The onsets share the error of HSE06's gap. In our tests on 150 semiconductors to which it gave 1 to 4 eV, HSE06 missed the measured gap by 0.3 eV on average, and was up to about 1 eV too narrow in ionic ones.", "The remaining notes are on the crystal's structure and ground state.", "The gap in r²SCAN+rVV10 is typically 20 to 30% too narrow, by our tests."], "caution": "The crystal's structure or ground state is in some doubt; see the notes after the results.", "values": {"refractive_index_at_long_wavelengths": 2.34, "electronic_permittivity": 5.48, "refractive_index_at_589_nm": 2.54, "refractive_index_at_589_nm_by_polarisation": {"at 3° from a": 2.49, "nearly perpendicular to the ab plane": 2.55, "along b": 2.56}, "birefringence_at_long_wavelengths": 0.04, "birefringence_at_589_nm": 0.067, "abbe_number": 7.7, "onset_of_direct_absorption_at_1_per_μm_eV": 3.04, "onset_above_band_gap_eV": 0.24, "onset_of_direct_absorption_at_10_per_μm_eV": 3.16, "direct_absorption_at_589_nm_per_μm": 0, "efficiency_of_an_ideal_solar_cell_0.5_μm_thick_by_direct_absorption_percent": 3.9}, "structure": {"cell": {"a": 6.803, "b": 6.903, "c": 9.358, "beta": 109.6}, "sites": [["Rb", "2e", 0.2028, 0.25, 0.0202], ["Tl", "2e", 0.3078, 0.25, 0.5807], ["W", "2e", 0.8194, 0.25, 0.2297], ["S", "2e", 0.5858, 0.25, 0.3434], ["S", "2e", 0.674, 0.25, 0.981], ["S", "4f", -0.0224, 0.0036, 0.6971]], "relaxed_in": "r²SCAN+rVV10", "starting_structure": "a calculated one from the Alexandria database"}, "ground_state": {"method": "r²SCAN+rVV10", "program": "dft", "energy_above_hull_meV_per_atom": 19, "magnetic_order": "none"}, "notes_on_the_results": {"notes": ["Every transition is moved up by 0.57 eV, which makes the least direct gap 2.97 eV, as in HSE06. The band gap in HSE06 is 2.80 eV, and without phonons nothing is absorbed between the two.", "The transition across r²SCAN+rVV10's least direct gap, at Γ, is forbidden or nearly so: its Kane energy 2|p|²/m is under 0.01 eV. The first transition at that point whose mean Kane energy is 1 eV or more lies 0.40 eV higher.", "The polarisations' onsets lie close together: their spread, from where one reaches 1 per μm to where all do, is 0.07 eV.", "Up to 10 eV, the mean ε₂, smoothed by 0.1 eV, has peaks of 7.2 at 3.5 eV, 7.5 at 4.9 eV and 6.5 at 7.1 eV.", "Sunlight (AM1.5G) offers 3.1 mA/cm² above the band gap of 2.80 eV, of which a film 500 nm thick on a mirror, with no reflection at its front, absorbs 1.7 by direct transitions. With only the radiative loss of a perfect absorber with that gap, a film's efficiency would be 3.9%.", "The remaining notes are on the crystal's structure and ground state.", "The crystal's relaxation moved far from the starting structure."]}, "run_times": {"this_property": ["HSE06 single point with band energies (14 atoms, 24 k-points, bands at 7 k-points): 26 s on 16 vCPUs (Intel Xeon).", "r²SCAN+rVV10 single point with independent-particle optics (14 atoms, 48 k-points, 24-point k-mesh for the optics, 143 bands, k·p interpolation between the k-points): 2.0 min on 4 vCPUs (Intel Xeon).", "r²SCAN+rVV10 single point with independent-particle optics (14 atoms, 48 k-points, 1 k-point for the optics, 37 empty bands): 60 s on 4 vCPUs (Intel Xeon).", "Together these used 19 vCPU-minutes."]}}